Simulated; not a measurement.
{"formula": "LaCuAuGa2", "space_group": "Imm2", "property": "electric field gradients and quadrupole couplings", "method": {"name": "r²SCAN", "program": "dft", "known_error": "These runs use's own PAW data, which differ from the ground state's."}, "notes": ["The gradients are for atoms at rest. Vzz is the tensor's principal value of largest size. A coupling is the size of eQVzz/h, for the isotope's tabulated quadrupole moment Q (Stone, IAEA, INDC(NDS)-0833, 2021). A site's number counts its element's sites in the structure's order.", "Spin–orbit coupling is left out, which can move the gradients at and beside Au. In our tests it moved some heavy elements' by next to nothing, and Bi's in Bi₂Se₃ by over half."], "caution": "Some of these results are doubtful; see the notes after them.", "structure": {"cell": {"a": 4.367, "b": 4.402, "c": 10.251}, "sites": [["La", "2a", 0, 0, 0], ["Cu", "2a", 0, 0, 0.3785], ["Au", "2b", 0, 0.5, 0.2465], ["Ga", "2a", 0, 0, 0.6105], ["Ga", "2b", 0, 0.5, 0.7576]], "relaxed_in": "r²SCAN", "starting_structure": "a calculated one from the Alexandria database"}, "values": {"sites": {"La": {"Vzz_1e21_V_per_m2": 4.2, "asymmetry": 0.59, "isotope": "139La", "quadrupole_coupling_size_MHz": 20.9, "highest_NQR_line_MHz": 4.32}, "Cu": {"Vzz_1e21_V_per_m2": 0.52, "asymmetry": 0.65, "isotope": "63Cu", "quadrupole_coupling_size_MHz": 2.77, "highest_NQR_line_MHz": 1.48}, "Au": {"Vzz_1e21_V_per_m2": 2.58, "asymmetry": 0.41, "Vzz_axis": "along b", "isotope": "197Au", "quadrupole_coupling_size_MHz": 34.1, "highest_NQR_line_MHz": 17.5}, "Ga1": {"Vzz_1e21_V_per_m2": 1.07, "asymmetry": 0.67, "isotope": "69Ga", "quadrupole_coupling_size_MHz": 4.43, "highest_NQR_line_MHz": 2.37}, "Ga2": {"Vzz_1e21_V_per_m2": -4.93, "asymmetry": 0.65, "isotope": "69Ga", "quadrupole_coupling_size_MHz": 20.4, "highest_NQR_line_MHz": 10.9}}}, "ground_state": {"method": "r²SCAN", "program": "dft", "energy_above_hull_meV_per_atom": 76, "magnetic_order": "none"}, "notes_on_the_results": {"notes": ["At Au, a coarser mesh of k-points changes the gradient by 9%.", "By Löwdin's projections in the DFT code, Au's d orbitals hold 9.60 electrons, and dxy + dx²−y² − (dxz + dyz)/2 − dz² is −0.04, with z along the axis of Vzz. These counts move charge from anions to cations, so they compare only between sites with like neighbours, and to about 0.03 electron. A positive imbalance makes Vzz more positive, but uneven p orbitals, which aren't counted, often outweigh it.", "The gradient at Au is less sure than the known error says. Those of linear gold(I) were 11 to 38% too small, and those of square-planar gold(III) up to 1.9 mm/s off, most of all where the measured one is near zero.", "At La, Cu, Ga1 and Ga2, a coarser mesh of k-points may change the gradient by up to a quarter, or by 0.04 × 10²¹ V/m² where it is small."]}, "run_times": {"this_property": ["r²SCAN single point with electric field gradients (5 atoms, 4,000 k-points): 2.5 min on 4 vCPUs (Intel Xeon).", "r²SCAN single point with electric field gradients on a coarser k-mesh as a check (5 atoms, 2,000 k-points): 44 s on 4 vCPUs (Intel Xeon).", "r²SCAN single point (5 atoms, 864 k-points): 65 s on 4 vCPUs (Intel Xeon).", "Together these used 17 vCPU-minutes."]}}